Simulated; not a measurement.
{"formula": "HgSbP", "space_group": "P3m1", "property": "band gap", "method": {"name": "HSE06, without phonons or spin–orbit coupling, but for the values that name the coupling", "program": "dft", "known_error": "In our tests HSE06 closed several narrow gaps, of up to 0.3 eV, and an optical one of 0.75 eV. A zero can also be false where the real crystal has a lower symmetry."}, "caution": "The crystal's structure or ground state is in some doubt; see the notes after the results.", "structure": {"cell": {"a": 3.86, "c": 5.565}, "sites": [["Hg", "1a", 0, 0, 0], ["Sb", "1b", "1/3", "2/3", 0.4003], ["P", "1c", "2/3", "1/3", 0.658]], "relaxed_in": "r²SCAN+rVV10", "starting_structure": "a calculated one from the Alexandria database"}, "values": {"band_gap_eV": 0.0, "band_gap_with_spin_orbit_eV": 0.0}, "ground_state": {"method": "r²SCAN+rVV10", "program": "dft", "energy_above_hull_meV_per_atom": 122, "band_gap_eV": 0.0, "band_gap_with_spin_orbit_eV": 0.0, "magnetic_order": "none"}, "notes_on_the_results": {"notes": ["When HSE06 is made self-consistent with spin–orbit coupling, there is still no gap.", "The remaining notes are on the crystal's structure and ground state.", "The crystal's relaxation moved far from the starting structure.", "The crystal's strongest bonds, judged by their lengths, formed layers before its relaxation, and now form a three-dimensional network."]}, "run_times": {"this_property": ["HSE06 single point with band energies (3 atoms, 240 k-points, bands at 8 k-points): 44 s on 16 vCPUs (AMD EPYC).", "r²SCAN+SOC single point with band energies (3 atoms, 450 k-points, with a search for the band edges over many further k-points): 24 s on 4 vCPUs (AMD EPYC).", "HSE06+SOC single point with band energies (3 atoms, 240 k-points, bands at 3 k-points): 1.9 min on 16 vCPUs (AMD EPYC).", "r²SCAN single point, 2 runs (3 atoms): 5 s (144 k-points) and 17 s (3,468 k-points) on 4 vCPUs.", "r²SCAN single point with band energies (3 atoms, 700 k-points, bands at 377 k-points): 13 s on 4 vCPUs (Intel Xeon).", "Together these used 46 vCPU-minutes."]}}